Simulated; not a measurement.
{"formula": "Y2ScN3", "space_group": "P-3m1", "property": "Seebeck coefficient against doping and temperature", "of": {"carriers": "electrons"}, "method": {"name": "Boltzmann equation at a constant relaxation time, on r²SCAN's bands with spin–orbit coupling", "program": "The DFT code and BoltzTraP2 26.3.1", "known_error": "In our tests on 18 doped crystals with gaps under 1 eV in r²SCAN, it missed 76 measured coefficients by 24 μV/K in the median, and nine in ten by under 100. Our checks add no k-points between the lines that a note describes, so a value can occasionally be off by several times what they show, above all where many bands cross near an edge, as in a supercell."}, "notes": ["The undoped values hang on the gap, and the coefficient above all on the assumption that electrons and holes have the same relaxation time. At 300 K they hold only for a perfect crystal, since a real one's defects can outnumber so few carriers.", "Each mass is that of one parabolic band with as many electrons and the same conductivity or Seebeck coefficient. Those are of the electrons alone, and count the undoped crystal's own among them.", "The values without an axis are for grains of all orientations side by side.", "While one sign of carrier conducts, the coefficient depends on how the relaxation time changes with energy, and not on its length. The second set of values has scattering in proportion to the density of states, which in doped crystals missed measurements by more, nearly always falling short, and sometimes had the wrong sign.", "The highest power factor is sought among the dopings of 10¹⁷ to 10²¹ per cm³ that give the coefficient the carriers' own sign, and leave the Fermi level within 0.5 eV of the gap.", "Doping only moves the Fermi level in the static crystal's bands, which is crude at 10²¹ per cm³. Phonon drag and polarons are left out, and whether the crystal can be so doped or so heated isn't calculated."], "caution": "Some of these results are doubtful; see the notes after them.", "values": {"net_doping_per_cm3": [1e+18, 1e+19, 1e+20, 1e+21], "seebeck_coefficient_microvolt_per_K": {"300 K": [-441, -248, -90, -23], "600 K": [-397, -334, -156, -46], "900 K": [-166, -294, -202, -68]}, "seebeck_coefficient_with_scattering_by_density_of_states_microvolt_per_K": {"300 K": [-394, -203, -57, -9], "600 K": [-399, -285, -111, -19], "900 K": [-249, -284, -151, -31]}, "seebeck_coefficient_by_axis_microvolt_per_K": {"a": {"300 K": [-441, -248, -90, -23], "600 K": [-395, -335, -156, -45], "900 K": [-161, -292, -202, -67]}, "c": {"300 K": [-441, -248, -89, -23], "600 K": [-401, -334, -155, -46], "900 K": [-176, -297, -202, -68]}}, "conductivity_over_relaxation_time_1e18_per_ohm_m_s": {"300 K": [0.12, 1.2, 11, 84], "600 K": [0.16, 1.1, 11, 83], "900 K": [0.87, 1.4, 10, 81]}, "conductivity_over_relaxation_time_by_axis_1e18_per_ohm_m_s": {"a": {"300 K": [0.12, 1.2, 11, 83], "600 K": [0.16, 1.1, 10, 82], "900 K": [0.87, 1.4, 10, 81]}, "c": {"300 K": [0.12, 1.2, 11, 85], "600 K": [0.16, 1.1, 11, 84], "900 K": [0.88, 1.4, 10, 83]}}, "undoped_seebeck_coefficient_microvolt_per_K": {"300 K": -376, "600 K": -198, "900 K": -137}, "undoped_seebeck_coefficient_with_scattering_by_density_of_states_microvolt_per_K": {"300 K": -426, "600 K": -302, "900 K": -235}, "undoped_seebeck_coefficient_by_axis_microvolt_per_K": {"a": {"300 K": -379, "600 K": -192, "900 K": -131}, "c": {"300 K": -370, "600 K": -209, "900 K": -148}}, "undoped_conductivity_over_relaxation_time_1e18_per_ohm_m_s": {"300 K": 0.0004, "600 K": 0.1, "900 K": 0.84}, "undoped_conductivity_over_relaxation_time_by_axis_1e18_per_ohm_m_s": {"a": {"300 K": 0.00039, "600 K": 0.1, "900 K": 0.84}, "c": {"300 K": 0.00041, "600 K": 0.1, "900 K": 0.84}}, "undoped_carriers_of_each_sign_per_cm3": {"300 K": 2300000000000000.0, "600 K": 6.2e+17, "900 K": 5.5e+18}, "fermi_level_above_the_conduction_band_bottom_eV": {"300 K": [-0.07, 0.0, 0.11, 0.45], "600 K": [-0.18, -0.07, 0.08, 0.45], "900 K": [-0.2, -0.14, 0.05, 0.44]}, "conductivity_mass_in_electron_masses": {"300 K": [0.23, 0.24, 0.25, 0.34], "600 K": [0.25, 0.25, 0.27, 0.34], "900 K": [0.27, 0.27, 0.28, 0.35]}, "seebeck_mass_in_electron_masses": {"300 K": [0.67, 0.67, 0.68, 0.76], "600 K": [0.68, 0.68, 0.69, 0.76], "900 K": [0.7, 0.7, 0.71, 0.77]}, "highest_power_factor_over_relaxation_time_1e10_W_per_m_K2_s": {"300 K": 9.6, "600 K": 26, "900 K": 46}, "doping_at_that_power_factor_per_cm3": {"300 K": 4e+19, "600 K": 1e+20, "900 K": 3e+20}, "seebeck_coefficient_at_that_power_factor_microvolt_per_K": {"300 K": -137, "600 K": -135, "900 K": -136}, "gap_of_these_bands_eV": 0.45}, "structure": {"cell": {"a": 3.373, "c": 8.256}, "sites": [["Y", "2d", "1/3", "2/3", 0.3266], ["Sc", "1a", 0, 0, 0], ["N", "1b", 0, 0, 0.5], ["N", "2d", "1/3", "2/3", 0.8458]], "relaxed_in": "r²SCAN", "starting_structure": "a calculated one from the Open Quantum Materials Database"}, "ground_state": {"method": "r²SCAN", "program": "dft", "energy_above_hull_meV_per_atom": 51, "magnetic_order": "none"}, "notes_on_the_results": {"notes": ["The undoped crystal's own electrons and holes change the coefficient by 10 μV/K or more up to 10¹⁸ per cm³ at 600 K and up to 10¹⁹ at 900 K, and the second set's often at heavier doping and lower temperature too. Those values hang on the gap, and on giving electrons and holes the same relaxation time. r²SCAN usually makes a gap too narrow. HSE06 gives these bands a gap of 0.98 eV.", "The bands have a gap of 0.45 eV, against a gap of 0.46 eV without spin–orbit coupling.", "Within 0.3 eV of their bottom, the conduction bands have minima at M (3 valleys). Valleys with a barrier of under 15 meV between them count as one. Where two bands cross, the interpolation can make the crossing look like a valley.", "The sums count the calculated bands' states within 1.2 eV of the band edges, with BoltzTraP2's limit on the Fermi function's argument (fd._FD_XMAX) set to 60. For the second set, our script finds the mean squared velocity at each energy in bins of 0.005 meV, on up to eight randomly shifted k-meshes.", "BoltzTraP2 interpolated the bands from 724 k-points that symmetry leaves distinct, and misses further points near the edges by about 2 meV. The crystal's lattice planes lie up to 8.3 Å apart, so each k-point near a band edge was put on a line of 20 across the zone, at right angles to those planes. As a check, the sums were repeated with lines of half as many, and with a Fourier series that is smoother from one line to the next, each time with other random shifts. That changes the given tables of Seebeck coefficients and conductivities by 2% or less, with a coefficient's size taken as at least 86 μV/K and at most 500.", "The remaining notes are on the crystal's structure and ground state.", "In r²SCAN, a gap as narrow as this crystal's is often half the real one, or less."]}, "run_times": {"this_property": ["r²SCAN+SOC single point with band energies, 3 runs (6 atoms, 243 k-points): from 7 s (bands at 68 k-points) to 8 s (bands at 111 k-points) on 16 vCPUs (AMD EPYC), summing to 22 s.", "r²SCAN+SOC single point with band energies, 3 runs (6 atoms, 243 k-points, bands at 168 k-points): 56 to 64 s each on 4 vCPUs (Intel Xeon), summing to 2.9 min.", "BoltzTraP2, band interpolation and Boltzmann transport, 3 runs (6 atoms, 6 bands): from 15 s (724 irreducible k-points) to 18 s (579 irreducible k-points) on 4 vCPUs (AMD EPYC), summing to 50 s.", "BoltzTraP2, band interpolation and search for valleys (6 atoms, 6 bands, 226 irreducible k-points): 6 s on 4 vCPUs (AMD EPYC).", "Together these used 21 vCPU-minutes."]}}